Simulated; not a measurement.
{"formula": "V5S8", "space_group": "C2/m", "property": "lattice thermal conductivity", "of": {"temperature_K": 300}, "method": {"name": "the phonons' Boltzmann equation with three-phonon, four-phonon and isotope scattering but none by spins, and wave-like tunnelling between branches, on forces from r²SCAN", "program": "The DFT code, phono3py 4.13 and FourPhonon 1.3, with our own scripts for the force constants", "known_error": "In our test of r²SCAN near 300 K on 44 crystals that are bonded in three dimensions, it lay typically 13% above single crystals' measured values and 50% above polycrystals', and one in ten was off by a factor of 2. None of those was a metal or a magnet, or held hydrogen."}, "notes": ["The conductivity is a mean over directions, for the perfect lattice as it is at 0 K, whether or not that survives to this temperature.", "The force constants were fitted to the forces in 54 randomly displaced supercells, without the long-range forces of Born charges, for which the crystal's gap in r²SCAN is too narrow.", "The strongest bonds set the cubic forces' share, which says little of a loosely held atom.", "The carriers' medians are weighted by the heat that each mode carries, and that of the free path needn't be the product of the other two. These medians follow whichever modes still carry the heat, so more scattering can raise them.", "Branches are counted from the lowest at each wavevector.", "The phonons' mesh has 630 wavevectors, and a listed mode's share of the heat is that of all its equivalent wavevectors together. The modes nearest Γ also stand for the longer waves that the mesh misses, so their shares, and those of the lowest frequencies, depend on the mesh.", "Tunnelling between branches is in the conductivity, and is left out of the shares of the heat and of the medians. Tunnelling isn't calculated again for any figure in grains, with one isotope or without four-phonon scattering.", "The grains' walls are taken to scatter every phonon.", "The heat capacity and the diffusivity too are the vibrations' alone.", "Wavevectors q are in the reciprocal axes of the conventional cell.", "The remaining notes are on the crystal's structure and ground state.", "r²SCAN can choose the wrong magnetic order, or give one to a crystal that really has none."], "caution": "The crystal's structure or ground state is in some doubt; see the notes after the results.", "structure": {"cell": {"a": 11.388, "b": 6.846, "c": 8.058, "beta": 134.02}, "sites": [["V", "2a", 0, 0, 0], ["V", "4h", 0, 0.2804, 0.5], ["V", "4i", 0.2778, 0, 0.0352], ["S", "4i", 0.0141, 0, 0.3186], ["S", "4i", 0.4435, 0, 0.6577], ["S", "8j", 0.21, 0.2457, 0.1675]], "relaxed_in": "r²SCAN", "starting_structure": "a calculated one from the Materials Project"}, "values": {"conductivity_W_per_m_K": 6.8, "conductivity_by_axis_W_per_m_K": {"a": 5.2, "b": 7.4, "c": 6.2}, "principal_conductivities_W_per_m_K": [5.1, 7.4, 7.9], "isotopically_pure_conductivity_W_per_m_K": 6.8, "conductivity_in_100_nm_grains_W_per_m_K": 4.3, "lattice_thermal_diffusivity_mm2_per_s": 3.3, "isochoric_heat_capacity_MJ_per_m3_K": 2.09, "heat_carriers": {"median_free_path_nm": 46, "median_speed_km_per_s": 3.4, "median_lifetime_ps": 12, "percent_of_heat_capacity_that_carries_half_the_heat": 0.95}, "frequency_below_which_heat_is_carried_cm-1": {"50%": 68, "90%": 128}, "percent_of_heat_by_frequency_cm-1": {"0 to 40": 22, "40 to 60": 20, "60 to 80": 20, "80 to 100": 18, "100 to 120": 9, "120 to 140": 3, "140 to 160": 2, "160 to 180": 1, "180 to 200": 1, "over 200": 5}, "percent_of_heat_by_branch": {"1": 30, "2": 29, "3": 31, "4": 1, "5": 1, "6": 1, "7 to 39": 8}, "modes_that_carry_the_most_heat": [{"branch": 3, "at": "q = (1/5, 0, −1/7)", "equivalent_wavevectors": 2, "frequency_cm-1": 35, "speed_km_per_s": 5.3, "lifetime_ps": 52, "percent_of_heat": 2.2}, {"branch": 3, "at": "q = (0, 0, 1/7)", "equivalent_wavevectors": 2, "frequency_cm-1": 53, "speed_km_per_s": 6.3, "lifetime_ps": 29, "percent_of_heat": 2.1}, {"branch": 3, "at": "q = (0, 1/9, 0)", "equivalent_wavevectors": 2, "frequency_cm-1": 35, "speed_km_per_s": 6.3, "lifetime_ps": 42, "percent_of_heat": 2.1}, {"branch": 3, "at": "q = (0, 1/9, 1/7)", "equivalent_wavevectors": 4, "frequency_cm-1": 63, "speed_km_per_s": 6.0, "lifetime_ps": 19, "percent_of_heat": 2.0}, {"branch": 1, "at": "q = (1/5, 1/9, −1/7)", "equivalent_wavevectors": 4, "frequency_cm-1": 27, "speed_km_per_s": 3.2, "lifetime_ps": 75, "percent_of_heat": 2.0}, {"branch": 3, "at": "q = (1/5, 1/9, 0)", "equivalent_wavevectors": 4, "frequency_cm-1": 59, "speed_km_per_s": 5.8, "lifetime_ps": 20, "percent_of_heat": 1.9}, {"branch": 2, "at": "q = (0, 1/9, 0)", "equivalent_wavevectors": 2, "frequency_cm-1": 24, "speed_km_per_s": 4.5, "lifetime_ps": 65, "percent_of_heat": 1.6}, {"branch": 2, "at": "q = (1/5, 1/9, −1/7)", "equivalent_wavevectors": 4, "frequency_cm-1": 29, "speed_km_per_s": 3.6, "lifetime_ps": 47, "percent_of_heat": 1.6}], "heat_capacity_weighted_anharmonic_linewidth_percent_of_frequency": 1.1, "cubic_forces_at_classical_thermal_displacements_percent_of_harmonic": 17, "four_phonon_percent_of_heat_carrying_phonons_scattering": 9, "tunnelling_percent_of_conductivity": 3}, "ground_state": {"method": "r²SCAN", "program": "dft", "energy_above_hull_meV_per_atom": 0, "magnetic_order": "antiferromagnetic"}, "notes_on_the_results": {"notes": ["The direction of the lowest principal value lies 9° from a.", "The forces are those of the antiferromagnetic state that was calculated, at 0 K. Its spins then have less symmetry than the crystal, so the fit averages the force constants over their domains, and misses the harmonic forces by 5.2%. Heat that the spins carry is left out, and so is their scattering of phonons. That scattering would lower the lattice's part, above all where the spins are disordered. In our test at 300 K, MnF₂, MnO and MnTe, and NiO and Fe₂O₃ with a U, came out at 0.7 to 1.4 times their measured conductivities, but Cr₂O₃ at 3.4 times.", "The conductivity would be 10% higher without four-phonon scattering, and unchanged in the relaxation-time approximation.", "Our own correction for the longest sound waves, which phono3py's mesh samples poorly, gives 13% of the conductivity.", "A separate calculation of its harmonic spectrum, by frozen waves, found no imaginary mode at its own wavevectors.", "The remaining notes are on the crystal's structure and ground state.", "Only estimates put some other structures of this formula higher, so one may still be lower. They rest partly on a stored DFT result in the DFT code's r²SCAN+rVV10, shifted by a fit to the scale of the DFT code's r²SCAN, and partly on a structure that a learned potential relaxed, and DFT didn't.", "In its magnetic order, a distortion strains the crystal by up to 0.9% and shifts atoms by up to 0.07 Å, which is averaged out in the structure that is given.", "Calculated moments can open a gap as narrow as this crystal's in one that is really a metal, as r²SCAN's do in TaSe₂, though a real gap may also be wider."]}, "run_times": {"this_property": ["Drawing of randomly displaced supercells: 2 s on 4 vCPUs (Intel Xeon).", "r²SCAN single point, 48 runs (spin-polarised): from 4.6 min (78 atoms, 12 k-points) to 80 min (130 atoms, 18 k-points) on 16 vCPUs, summing to 24 h.", "r²SCAN single point, 10 runs (spin-polarised): from 16 min (130 atoms, 16 k-points) to 3.8 h (130 atoms, 12 k-points) on 32 vCPUs, summing to 11 h.", "r²SCAN single point, with its SCF unconverged, 3 runs (spin-polarised): from 45 min (130 atoms, 8 k-points) to 2.0 h (130 atoms, 12 k-points) on 16 vCPUs (AMD EPYC), summing to 3.8 h.", "phono3py and FourPhonon, phonon Boltzmann transport with three-phonon scattering and randomly sampled four-phonon processes, after a fit of force constants to given forces (13 atoms, 630 three-phonon q-points): 9.7 min on 16 vCPUs (AMD EPYC).", "Together these used 807 vCPU-hours."]}}